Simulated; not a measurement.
{"material": "amorphous Al₀.₈Be₀.₂O₁.₄ on GaN", "family": "amorphous insulators on GaN and silicon carbide", "design": {"channel": "GaN", "host": "Al", "guest": "Be", "share": 0.2, "nitrogen": 0}, "what": "one periodic stack of amorphous Al₀.₈Be₀.₂O₁.₄ and GaN(0001), with two interfaces", "formula": "Al44Be11Ga120H18N120O86", "method": "Quenched from the melt with the learned potential PET-MAD, and partly relaxed in r²SCAN with the channel's inner planes held. The barriers use this stack's line-up, HSE06 edges for the channel, and dielectric-dependent PBE0 edges for the vibrating glass. The channel is two mirrored halves, whose backs are capped with hydrogen and face each other across a gap.", "check_against_measurements": {"summary": "Barriers for holes were compared with 18 photoemission values from three groups, mostly of simple oxides on GaN. A change of insulator within one group's values was 0.63 eV off, against 1.03 eV for predicting no change, but among the metal oxides alone it was hardly better than predicting no change. Barriers for electrons failed the same check (1.6 eV off, no better than no change), and oxynitrides, the interface's own dipole and the other properties are unchecked.", "properties": {"barrier for holes": {"bar": "missed, with an error in a change of 0.63 eV, where 0.5 was allowed and predicting no change gives 1.03", "least_change_taken_as_resolved": "0.65 eV"}}, "failed": {"barrier for electrons": "an error in a change of 1.63 eV, against a bar of 0.50 and 1.60 for predicting no change"}}, "known_limit": "Against 12 measured cases on GaN and SiC, ten of this method's conduction edges were within about 0.8 eV, as often high as low. MgO's was about 3 eV too low, and that of an oxide of Al and Ti 1.5 eV too high. So a change in the barrier for electrons between insulators was no better than predicting none.", "caveats": ["By our own rule, a cell is partly crystallised if its cations' strongest Bragg peak is over half a perfect crystal's. Glassy ones have 0.15 to 0.4 of it, and some lie between.", "The hybrid's gaps of these glasses can miss those of real films by about 2 eV either way. Silica's is 9.9 eV against a measured 8.9 (Afanas'ev and Stesmans, 2000), and MgO's barriers on GaN are 2.3 eV for holes and 0.1 for electrons, against a measured 1.2 and 2.8 (Supardan and colleagues, 2019)."], "against_photoemission": "This very pair wasn't compared. In the check's Al₂O₃ on GaN, the insulator's conduction edge over the channel's valence edge is 0.13 eV above the median of 3 series of measurements (whose values span 0.8 eV), and the barrier for holes is within 0.1 eV of the median of 2 series of measurements (whose values span 0.8 eV). This design may miss by another amount.", "quench_ps": 13.8, "partly_crystallised": false, "strongest_bragg_peak_of_the_cations": 0.176, "barriers_ev": {"electrons": 2.256, "holes": 1.922}, "r2scan_gap_at_one_k_point_ev": 2.237, "largest_force_left_ev_angstrom": 0.103, "structure_from_learned_potential": {"lattice_angstrom": [[9.567, 5.524, 0.0], [-9.567, 5.524, 0.0], [0.0, 0.0, 45.349]], "sites_fractional": [["Ga", 0.0133, 0.5035, 0.621], ["Ga", 0.1716, 0.8372, 0.6183], ["Ga", 0.9964, 0.0003, 0.6196], ["Ga", 0.1746, 0.3366, 0.6185], ["Ga", 0.3451, 0.6701, 0.6183], ["Ga", 0.3378, 0.1732, 0.6161], ["Ga", 0.5091, 0.5017, 0.6177], ["Ga", 0.6711, 0.8418, 0.6174], ["Ga", 0.5014, 0.0025, 0.617], ["Ga", 0.6708, 0.3371, 0.6156], ["Ga", 0.8434, 0.6671, 0.6188], ["Ga", 0.8304, 0.1672, 0.62], ["N", 0.1754, 0.6711, 0.6056], ["N", 0.3349, 0.0033, 0.6042], ["N", 0.1657, 0.1664, 0.605], ["N", 0.3407, 0.5011, 0.6038], ["N", 0.5023, 0.8368, 0.6033], ["N", 0.5047, 0.3361, 0.6024], ["N", 0.6757, 0.6726, 0.6059], ["N", 0.8348, 0.0068, 0.6038], ["N", 0.6672, 0.1681, 0.6036], ["N", 0.8456, 0.5023, 0.6042], ["N", 0.0046, 0.8368, 0.605], ["N", 0.0032, 0.3324, 0.6066], ["Ga", 0.1674, 0.6668, 0.5619], ["Ga", 0.3334, 1.0, 0.561], ["Ga", 0.1656, 0.1663, 0.5615], ["Ga", 0.3342, 0.5, 0.5611], ["Ga", 0.4999, 0.8335, 0.5608], ["Ga", 0.5006, 0.3338, 0.5602], ["Ga", 0.6681, 0.6676, 0.5618], ["Ga", 0.8336, 0.0014, 0.5613], ["Ga", 0.6671, 0.1665, 0.5609], ["Ga", 0.8359, 0.5008, 0.5613], ["Ga", 0.0005, 0.834, 0.5617], ["Ga", 0.9998, 0.3331, 0.5623], ["N", 0.0, 0.5, 0.5473], ["N", 0.1667, 0.8333, 0.5473], ["N", 0.0, 0.0, 0.5473], ["N", 0.1667, 0.3333, 0.5473], ["N", 0.3333, 0.6667, 0.5473], ["N", 0.3333, 0.1667, 0.5473], ["N", 0.5, 0.5, 0.5473], ["N", 0.6667, 0.8333, 0.5473], ["N", 0.5, 0.0, 0.5473], ["N", 0.6667, 0.3333, 0.5473], ["N", 0.8333, 0.6667, 0.5473], ["N", 0.8333, 0.1667, 0.5473], ["Ga", 0.0, 0.5, 0.5042], ["Ga", 0.1667, 0.8333, 0.5042], ["Ga", 0.0, 0.0, 0.5042], ["Ga", 0.1667, 0.3333, 0.5042], ["Ga", 0.3333, 0.6667, 0.5042], ["Ga", 0.3333, 0.1667, 0.5042], ["Ga", 0.5, 0.5, 0.5042], ["Ga", 0.6667, 0.8333, 0.5042], ["Ga", 0.5, 0.0, 0.5042], ["Ga", 0.6667, 0.3333, 0.5042], ["Ga", 0.8333, 0.6667, 0.5042], ["Ga", 0.8333, 0.1667, 0.5042], ["N", 0.1667, 0.6667, 0.49], ["N", 0.3333, 1.0, 0.49], ["N", 0.1667, 0.1667, 0.49], ["N", 0.3333, 0.5, 0.49], ["N", 0.5, 0.8333, 0.49], ["N", 0.5, 0.3333, 0.49], ["N", 0.6667, 0.6667, 0.49], ["N", 0.8333, 1.0, 0.49], ["N", 0.6667, 0.1667, 0.49], ["N", 0.8333, 0.5, 0.49], ["N", 0.0, 0.8333, 0.49], ["N", 1.0, 0.3333, 0.49], ["Ga", 0.1667, 0.6667, 0.4469], ["Ga", 0.3333, 1.0, 0.4469], ["Ga", 0.1667, 0.1667, 0.4469], ["Ga", 0.3333, 0.5, 0.4469], ["Ga", 0.5, 0.8333, 0.4469], ["Ga", 0.5, 0.3333, 0.4469], ["Ga", 0.6667, 0.6667, 0.4469], ["Ga", 0.8333, 1.0, 0.4469], ["Ga", 0.6667, 0.1667, 0.4469], ["Ga", 0.8333, 0.5, 0.4469], ["Ga", 0.0, 0.8333, 0.4469], ["Ga", 1.0, 0.3333, 0.4469], ["N", 0.0, 0.5, 0.4328], ["N", 0.1667, 0.8333, 0.4328], ["N", 0.0, 0.0, 0.4328], ["N", 0.1667, 0.3333, 0.4328], ["N", 0.3333, 0.6667, 0.4328], ["N", 0.3333, 0.1667, 0.4328], ["N", 0.5, 0.5, 0.4328], ["N", 0.6667, 0.8333, 0.4328], ["N", 0.5, 0.0, 0.4328], ["N", 0.6667, 0.3333, 0.4328], ["N", 0.8333, 0.6667, 0.4328], ["N", 0.8333, 0.1667, 0.4328], ["Ga", 0.0, 0.5, 0.3896], ["Ga", 0.1667, 0.8333, 0.3896], ["Ga", 0.0, 0.0, 0.3896], ["Ga", 0.1667, 0.3333, 0.3896], ["Ga", 0.3333, 0.6667, 0.3896], ["Ga", 0.3333, 0.1667, 0.3896], ["Ga", 0.5, 0.5, 0.3896], ["Ga", 0.6667, 0.8333, 0.3896], ["Ga", 0.5, 0.0, 0.3896], ["Ga", 0.6667, 0.3333, 0.3896], ["Ga", 0.8333, 0.6667, 0.3896], ["Ga", 0.8333, 0.1667, 0.3896], ["N", 0.1667, 0.6667, 0.3755], ["N", 0.3333, 1.0, 0.3755], ["N", 0.1667, 0.1667, 0.3755], ["N", 0.3333, 0.5, 0.3755], ["N", 0.5, 0.8333, 0.3755], ["N", 0.5, 0.3333, 0.3755], ["N", 0.6667, 0.6667, 0.3755], ["N", 0.8333, 1.0, 0.3755], ["N", 0.6667, 0.1667, 0.3755], ["N", 0.8333, 0.5, 0.3755], ["N", 0.0, 0.8333, 0.3755], ["N", 1.0, 0.3333, 0.3755], ["H", 0.3333, 1.0, 0.353], ["H", 0.1667, 0.1667, 0.353], ["H", 0.3333, 0.5, 0.353], ["H", 0.5, 0.8333, 0.353], ["H", 0.6667, 0.6667, 0.353], ["H", 0.6667, 0.1667, 0.353], ["H", 0.8333, 0.5, 0.353], ["H", 0.0, 0.8333, 0.353], ["H", 1.0, 0.3333, 0.353], ["Ga", 0.9996, 0.4943, 0.0008], ["Ga", 0.1588, 0.8184, 0.0011], ["Ga", 0.0024, 0.9958, 0.0012], ["Ga", 0.1604, 0.3246, 0.9975], ["Ga", 0.3283, 0.6619, 0.9945], ["Ga", 0.3344, 0.1694, 0.0017], ["Ga", 0.4979, 0.4974, 0.0], ["Ga", 0.6655, 0.8339, 0.0014], ["Ga", 0.4987, 0.9983, 0.9986], ["Ga", 0.6647, 0.3352, 0.9976], ["Ga", 0.8308, 0.6639, 0.0014], ["Ga", 0.8337, 0.1662, 0.0012], ["N", 0.1691, 0.6595, 0.015], ["N", 0.3291, 0.9947, 0.0118], ["N", 0.1656, 0.1632, 0.0149], ["N", 0.3284, 0.4966, 0.0114], ["N", 0.4948, 0.829, 0.0124], ["N", 0.4998, 0.3336, 0.0151], ["N", 0.6638, 0.6664, 0.0146], ["N", 0.8346, 0.998, 0.0138], ["N", 0.6638, 0.1659, 0.0131], ["N", 0.8328, 0.4978, 0.0135], ["N", 0.998, 0.8285, 0.0157], ["N", 0.9981, 0.3278, 0.0153], ["Ga", 0.1678, 0.6652, 0.0572], ["Ga", 0.3328, 0.9991, 0.0566], ["Ga", 0.1666, 0.1671, 0.0574], ["Ga", 0.3319, 0.5, 0.0556], ["Ga", 0.4978, 0.8317, 0.0563], ["Ga", 0.5007, 0.334, 0.0575], ["Ga", 0.6662, 0.6665, 0.0575], ["Ga", 0.8339, 1.0, 0.0574], ["Ga", 0.6662, 0.1671, 0.0566], ["Ga", 0.8334, 0.4993, 0.0568], ["Ga", 0.9999, 0.8327, 0.0579], ["Ga", 0.0005, 0.3328, 0.0575], ["N", 0.0, 0.5, 0.0714], ["N", 0.1667, 0.8333, 0.0714], ["N", 0.0, 0.0, 0.0714], ["N", 0.1667, 0.3333, 0.0714], ["N", 0.3333, 0.6667, 0.0714], ["N", 0.3333, 0.1667, 0.0714], ["N", 0.5, 0.5, 0.0714], ["N", 0.6667, 0.8333, 0.0714], ["N", 0.5, 0.0, 0.0714], ["N", 0.6667, 0.3333, 0.0714], ["N", 0.8333, 0.6667, 0.0714], ["N", 0.8333, 0.1667, 0.0714], ["Ga", 0.0, 0.5, 0.1145], ["Ga", 0.1667, 0.8333, 0.1145], ["Ga", 0.0, 0.0, 0.1145], ["Ga", 0.1667, 0.3333, 0.1145], ["Ga", 0.3333, 0.6667, 0.1145], ["Ga", 0.3333, 0.1667, 0.1145], ["Ga", 0.5, 0.5, 0.1145], ["Ga", 0.6667, 0.8333, 0.1145], ["Ga", 0.5, 0.0, 0.1145], ["Ga", 0.6667, 0.3333, 0.1145], ["Ga", 0.8333, 0.6667, 0.1145], ["Ga", 0.8333, 0.1667, 0.1145], ["N", 0.1667, 0.6667, 0.1287], ["N", 0.3333, 1.0, 0.1287], ["N", 0.1667, 0.1667, 0.1287], ["N", 0.3333, 0.5, 0.1287], ["N", 0.5, 0.8333, 0.1287], ["N", 0.5, 0.3333, 0.1287], ["N", 0.6667, 0.6667, 0.1287], ["N", 0.8333, 1.0, 0.1287], ["N", 0.6667, 0.1667, 0.1287], ["N", 0.8333, 0.5, 0.1287], ["N", 0.0, 0.8333, 0.1287], ["N", 1.0, 0.3333, 0.1287], ["Ga", 0.1667, 0.6667, 0.1718], ["Ga", 0.3333, 1.0, 0.1718], ["Ga", 0.1667, 0.1667, 0.1718], ["Ga", 0.3333, 0.5, 0.1718], ["Ga", 0.5, 0.8333, 0.1718], ["Ga", 0.5, 0.3333, 0.1718], ["Ga", 0.6667, 0.6667, 0.1718], ["Ga", 0.8333, 1.0, 0.1718], ["Ga", 0.6667, 0.1667, 0.1718], ["Ga", 0.8333, 0.5, 0.1718], ["Ga", 0.0, 0.8333, 0.1718], ["Ga", 1.0, 0.3333, 0.1718], ["N", 0.0, 0.5, 0.1859], ["N", 0.1667, 0.8333, 0.1859], ["N", 0.0, 0.0, 0.1859], ["N", 0.1667, 0.3333, 0.1859], ["N", 0.3333, 0.6667, 0.1859], ["N", 0.3333, 0.1667, 0.1859], ["N", 0.5, 0.5, 0.1859], ["N", 0.6667, 0.8333, 0.1859], ["N", 0.5, 0.0, 0.1859], ["N", 0.6667, 0.3333, 0.1859], ["N", 0.8333, 0.6667, 0.1859], ["N", 0.8333, 0.1667, 0.1859], ["Ga", 0.0, 0.5, 0.2291], ["Ga", 0.1667, 0.8333, 0.2291], ["Ga", 0.0, 0.0, 0.2291], ["Ga", 0.1667, 0.3333, 0.2291], ["Ga", 0.3333, 0.6667, 0.2291], ["Ga", 0.3333, 0.1667, 0.2291], ["Ga", 0.5, 0.5, 0.2291], ["Ga", 0.6667, 0.8333, 0.2291], ["Ga", 0.5, 0.0, 0.2291], ["Ga", 0.6667, 0.3333, 0.2291], ["Ga", 0.8333, 0.6667, 0.2291], ["Ga", 0.8333, 0.1667, 0.2291], ["N", 0.1667, 0.6667, 0.2432], ["N", 0.3333, 1.0, 0.2432], ["N", 0.1667, 0.1667, 0.2432], ["N", 0.3333, 0.5, 0.2432], ["N", 0.5, 0.8333, 0.2432], ["N", 0.5, 0.3333, 0.2432], ["N", 0.6667, 0.6667, 0.2432], ["N", 0.8333, 1.0, 0.2432], ["N", 0.6667, 0.1667, 0.2432], ["N", 0.8333, 0.5, 0.2432], ["N", 0.0, 0.8333, 0.2432], ["N", 1.0, 0.3333, 0.2432], ["H", 0.3333, 1.0, 0.2657], ["H", 0.1667, 0.1667, 0.2657], ["H", 0.3333, 0.5, 0.2657], ["H", 0.5, 0.8333, 0.2657], ["H", 0.6667, 0.6667, 0.2657], ["H", 0.6667, 0.1667, 0.2657], ["H", 0.8333, 0.5, 0.2657], ["H", 0.0, 0.8333, 0.2657], ["H", 1.0, 0.3333, 0.2657], ["O", 0.2935, 0.6665, 0.9539], ["O", 0.1147, 0.2262, 0.8151], ["Al", 0.542, 0.7712, 0.7819], ["O", 0.1154, 0.2731, 0.9591], ["O", 0.8744, 0.1603, 0.8535], ["O", 0.8324, 0.3448, 0.7017], ["O", 0.9945, 0.8459, 0.7013], ["O", 0.6353, 0.2352, 0.7484], ["Al", 0.9995, 0.8036, 0.9467], ["O", 0.2388, 0.247, 0.7038], ["O", 0.0023, 0.2742, 0.6953], ["Al", 0.8175, 0.7522, 0.8876], ["Be", 0.3256, 0.5134, 0.7272], ["Al", 0.6057, 0.9756, 0.6792], ["O", 0.7844, 0.6542, 0.856], ["Al", 0.3383, 0.0239, 0.6724], ["Al", 0.0234, 0.7287, 0.6809], ["O", 0.64, 0.7434, 0.7493], ["Al", 0.9845, 0.3108, 0.9426], ["O", 0.0979, 0.9638, 0.861], ["O", 0.089, 0.3594, 0.9093], ["O", 0.4795, 0.9999, 0.6585], ["O", 0.5079, 0.4966, 0.8585], ["Al", 0.2137, 0.3053, 0.9055], ["O", 0.4961, 0.4202, 0.8081], ["O", 0.5325, 0.4762, 0.6578], ["Al", 0.7582, 0.005, 0.8751], ["Al", 0.6801, 0.9139, 0.7318], ["Al", 0.2365, 0.9367, 0.7721], ["O", 0.877, 0.2482, 0.795], ["Al", 0.5156, 0.16, 0.8432], ["O", 0.2944, 0.7269, 0.8448], ["Al", 0.3724, 0.3462, 0.676], ["Al", 0.5969, 0.0934, 0.7758], ["O", 0.9488, 0.9878, 0.6579], ["O", 0.2302, 0.91, 0.8105], ["O", 0.7813, 0.5961, 0.8062], ["Be", 0.128, 0.6203, 0.9491], ["O", 0.5209, 0.996, 0.9571], ["Al", 0.4557, 0.159, 0.7394], ["Al", 0.9547, 0.4493, 0.7944], ["O", 0.8347, 0.408, 0.8251], ["O", 0.7163, 0.0672, 0.7097], ["O", 0.6247, 0.9516, 0.7675], ["O", 0.3951, 0.8505, 0.9058], ["O", 0.528, 0.5212, 0.9598], ["O", 0.6435, 0.8613, 0.6569], ["O", 0.9002, 0.7426, 0.7556], ["O", 0.8924, 0.4805, 0.7581], ["Al", 0.4076, 0.9956, 0.9268], ["O", 0.8621, 0.3445, 0.9116], ["O", 0.169, 0.7644, 0.7624], ["O", 0.0358, 0.9687, 0.9616], ["O", 0.6536, 0.6666, 0.9086], ["O", 0.2258, 0.3662, 0.6596], ["O", 0.1166, 0.4565, 0.7841], ["O", 0.3577, 0.6, 0.8902], ["Al", 0.7385, 0.671, 0.7772], ["O", 0.9676, 0.5811, 0.8714], ["O", 0.2385, 0.9625, 0.9327], ["O", 0.6089, 0.139, 0.8128], ["O", 0.8639, 0.6405, 0.6591], ["Al", 0.9777, 0.9021, 0.7366], ["Al", 0.4941, 0.3254, 0.9406], ["O", 0.2251, 0.3068, 0.8662], ["O", 0.3734, 0.6467, 0.658], ["O", 0.6449, 0.355, 0.9589], ["O", 0.4165, 0.0322, 0.7665], ["Al", 0.626, 0.5926, 0.7211], ["O", 0.3181, 0.4971, 0.8228], ["O", 0.3537, 0.494, 0.7609], ["O", 0.6694, 0.2267, 0.864], ["O", 0.1276, 0.6282, 0.9123], ["Be", 0.8449, 0.1916, 0.6958], ["Al", 0.0056, 0.6567, 0.7482], ["Al", 0.4315, 0.862, 0.8671], ["Be", 0.3067, 0.6913, 0.9175], ["O", 0.0859, 0.4365, 0.8559], ["O", 0.1812, 0.8569, 0.6606], ["Al", 0.6647, 0.6821, 0.9478], ["Be", 0.6985, 0.4952, 0.6712], ["O", 0.0225, 0.6182, 0.7097], ["Al", 0.3581, 0.358, 0.8363], ["O", 0.3828, 0.26, 0.7526], ["O", 0.3632, 0.7123, 0.7893], ["O", 0.3398, 0.2082, 0.961], ["O", 0.0859, 0.7296, 0.9647], ["Al", 0.6358, 0.5796, 0.8294], ["O", 0.9607, 0.7627, 0.9089], ["O", 0.3846, 0.0765, 0.7076], ["O", 0.0192, 0.4681, 0.9614], ["O", 0.5304, 0.8278, 0.7057], ["O", 0.1274, 0.1218, 0.9096], ["O", 0.8241, 0.7028, 0.961], ["O", 0.7017, 0.0596, 0.9078], ["Al", 0.6802, 0.0041, 0.9449], ["O", 0.627, 0.5154, 0.7559], ["O", 0.6971, 0.7158, 0.6911], ["O", 0.3735, 0.1935, 0.8376], ["Al", 0.2696, 0.5593, 0.8538], ["Al", 0.7552, 0.3954, 0.7314], ["O", 0.4508, 0.53, 0.7058], ["Al", 0.0445, 0.269, 0.7853], ["O", 0.5185, 0.1803, 0.9159], ["Al", 0.5278, 0.7005, 0.6809], ["O", 0.0784, 0.5146, 0.6604], ["O", 0.6887, 0.36, 0.6558], ["Al", 0.4839, 0.5426, 0.8937], ["O", 0.0729, 0.2066, 0.7532], ["Al", 0.0144, 0.4596, 0.8904], ["Al", 0.782, 0.232, 0.831], ["O", 0.6896, 0.4785, 0.7064], ["Al", 0.188, 0.0844, 0.942], ["O", 0.4006, 0.3793, 0.9135], ["Al", 0.2483, 0.0089, 0.8433], ["O", 0.828, 0.1565, 0.9596], ["Be", 0.1319, 0.2751, 0.6877], ["O", 0.8664, 0.9329, 0.8855], ["O", 0.0426, 0.6265, 0.8108], ["O", 0.5997, 0.8996, 0.858], ["Al", 0.6899, 0.2212, 0.9027], ["O", 0.8584, 0.9487, 0.7224], ["Be", 0.2337, 0.5282, 0.6714], ["Al", 0.0646, 0.2672, 0.848], ["O", 0.2118, 0.5144, 0.7068], ["Be", 0.7568, 0.2923, 0.6711], ["Be", 0.0338, 0.6828, 0.8964], ["Al", 0.8587, 0.8749, 0.6861], ["Al", 0.4595, 0.4214, 0.7716], ["O", 0.1476, 0.0081, 0.7512], ["Be", 0.0392, 0.0075, 0.8854], ["Al", 0.2063, 0.1885, 0.7408], ["O", 0.3942, 0.9966, 0.8582], ["O", 0.6683, 0.8428, 0.9581], ["Be", 0.2827, 0.5351, 0.7898], ["O", 0.7739, 0.1672, 0.6599], ["Al", 0.2261, 0.7391, 0.8079], ["Al", 0.8921, 0.5851, 0.8361], ["O", 0.6342, 0.7107, 0.8039], ["O", 0.347, 0.1804, 0.6572], ["Al", 0.0287, 0.4549, 0.6988]]}, "structure_after_r2scan": {"lattice_angstrom": [[9.567, 5.524, 0.0], [-9.567, 5.524, 0.0], [0.0, 0.0, 45.349]], "sites_fractional": [["Ga", 0.0122, 0.5069, 0.622], ["Ga", 0.1707, 0.839, 0.6195], ["Ga", 0.9955, 0.001, 0.6198], ["Ga", 0.1701, 0.3365, 0.6191], ["Ga", 0.3447, 0.6719, 0.6187], ["Ga", 0.3337, 0.1699, 0.6153], ["Ga", 0.5043, 0.4999, 0.6188], ["Ga", 0.6713, 0.844, 0.6186], ["Ga", 0.5017, 0.0031, 0.6173], ["Ga", 0.6693, 0.3379, 0.6156], ["Ga", 0.8475, 0.6718, 0.6203], ["Ga", 0.8303, 0.1693, 0.6208], ["N", 0.1748, 0.6729, 0.6061], ["N", 0.335, 0.0027, 0.6041], ["N", 0.1642, 0.1684, 0.6049], ["N", 0.3381, 0.5012, 0.6043], ["N", 0.5024, 0.8378, 0.6034], ["N", 0.502, 0.3358, 0.6027], ["N", 0.6738, 0.6716, 0.6074], ["N", 0.8338, 0.0084, 0.604], ["N", 0.6675, 0.1694, 0.6039], ["N", 0.8437, 0.5034, 0.6048], ["N", 0.0067, 0.8404, 0.6045], ["N", 0.0016, 0.3349, 0.6068], ["Ga", 0.1674, 0.6674, 0.5623], ["Ga", 0.3332, 0.9994, 0.5611], ["Ga", 0.1649, 0.1666, 0.5616], ["Ga", 0.3339, 0.4999, 0.5615], ["Ga", 0.5, 0.8336, 0.561], ["Ga", 0.5004, 0.334, 0.5604], ["Ga", 0.6682, 0.6676, 0.5626], ["Ga", 0.8335, 0.0017, 0.5616], ["Ga", 0.6672, 0.1666, 0.5612], ["Ga", 0.8362, 0.5014, 0.5618], ["Ga", 0.001, 0.8346, 0.5618], ["Ga", 0.9996, 0.3333, 0.5626], ["N", 0.0, 0.5, 0.5473], ["N", 0.1667, 0.8333, 0.5473], ["N", 0.0, 0.0, 0.5473], ["N", 0.1667, 0.3333, 0.5473], ["N", 0.3333, 0.6667, 0.5473], ["N", 0.3333, 0.1667, 0.5473], ["N", 0.5, 0.5, 0.5473], ["N", 0.6667, 0.8333, 0.5473], ["N", 0.5, 0.0, 0.5473], ["N", 0.6667, 0.3333, 0.5473], ["N", 0.8333, 0.6667, 0.5473], ["N", 0.8333, 0.1667, 0.5473], ["Ga", 0.0, 0.5, 0.5042], ["Ga", 0.1667, 0.8333, 0.5042], ["Ga", 0.0, 0.0, 0.5042], ["Ga", 0.1667, 0.3333, 0.5042], ["Ga", 0.3333, 0.6667, 0.5042], ["Ga", 0.3333, 0.1667, 0.5042], ["Ga", 0.5, 0.5, 0.5042], ["Ga", 0.6667, 0.8333, 0.5042], ["Ga", 0.5, 0.0, 0.5042], ["Ga", 0.6667, 0.3333, 0.5042], ["Ga", 0.8333, 0.6667, 0.5042], ["Ga", 0.8333, 0.1667, 0.5042], ["N", 0.1667, 0.6667, 0.49], ["N", 0.3333, 1.0, 0.49], ["N", 0.1667, 0.1667, 0.49], ["N", 0.3333, 0.5, 0.49], ["N", 0.5, 0.8333, 0.49], ["N", 0.5, 0.3333, 0.49], ["N", 0.6667, 0.6667, 0.49], ["N", 0.8333, 1.0, 0.49], ["N", 0.6667, 0.1667, 0.49], ["N", 0.8333, 0.5, 0.49], ["N", 0.0, 0.8333, 0.49], ["N", 1.0, 0.3333, 0.49], ["Ga", 0.1667, 0.6667, 0.4469], ["Ga", 0.3333, 1.0, 0.4469], ["Ga", 0.1667, 0.1667, 0.4469], ["Ga", 0.3333, 0.5, 0.4469], ["Ga", 0.5, 0.8333, 0.4469], ["Ga", 0.5, 0.3333, 0.4469], ["Ga", 0.6667, 0.6667, 0.4469], ["Ga", 0.8333, 1.0, 0.4469], ["Ga", 0.6667, 0.1667, 0.4469], ["Ga", 0.8333, 0.5, 0.4469], ["Ga", 0.0, 0.8333, 0.4469], ["Ga", 1.0, 0.3333, 0.4469], ["N", 0.0, 0.5, 0.4328], ["N", 0.1667, 0.8333, 0.4328], ["N", 0.0, 0.0, 0.4328], ["N", 0.1667, 0.3333, 0.4328], ["N", 0.3333, 0.6667, 0.4328], ["N", 0.3333, 0.1667, 0.4328], ["N", 0.5, 0.5, 0.4328], ["N", 0.6667, 0.8333, 0.4328], ["N", 0.5, 0.0, 0.4328], ["N", 0.6667, 0.3333, 0.4328], ["N", 0.8333, 0.6667, 0.4328], ["N", 0.8333, 0.1667, 0.4328], ["Ga", 0.0, 0.5, 0.3896], ["Ga", 0.1667, 0.8333, 0.3896], ["Ga", 0.0, 0.0, 0.3896], ["Ga", 0.1667, 0.3333, 0.3896], ["Ga", 0.3333, 0.6667, 0.3896], ["Ga", 0.3333, 0.1667, 0.3896], ["Ga", 0.5, 0.5, 0.3896], ["Ga", 0.6667, 0.8333, 0.3896], ["Ga", 0.5, 0.0, 0.3896], ["Ga", 0.6667, 0.3333, 0.3896], ["Ga", 0.8333, 0.6667, 0.3896], ["Ga", 0.8333, 0.1667, 0.3896], ["N", 0.1667, 0.6667, 0.3755], ["N", 0.3333, 1.0, 0.3755], ["N", 0.1667, 0.1667, 0.3755], ["N", 0.3333, 0.5, 0.3755], ["N", 0.5, 0.8333, 0.3755], ["N", 0.5, 0.3333, 0.3755], ["N", 0.6667, 0.6667, 0.3755], ["N", 0.8333, 1.0, 0.3755], ["N", 0.6667, 0.1667, 0.3755], ["N", 0.8333, 0.5, 0.3755], ["N", 0.0, 0.8333, 0.3755], ["N", 1.0, 0.3333, 0.3755], ["H", 0.3333, 1.0, 0.353], ["H", 0.1667, 0.1667, 0.353], ["H", 0.3333, 0.5, 0.353], ["H", 0.5, 0.8333, 0.353], ["H", 0.6667, 0.6667, 0.353], ["H", 0.6667, 0.1667, 0.353], ["H", 0.8333, 0.5, 0.353], ["H", 0.0, 0.8333, 0.353], ["H", 1.0, 0.3333, 0.353], ["Ga", 0.9982, 0.4938, 0.0009], ["Ga", 0.1573, 0.8178, 0.0012], ["Ga", 0.0016, 0.9962, 0.0011], ["Ga", 0.1576, 0.3233, 0.998], ["Ga", 0.3266, 0.6616, 0.9947], ["Ga", 0.3328, 0.1693, 0.0016], ["Ga", 0.4965, 0.4967, 0.9999], ["Ga", 0.6643, 0.8334, 0.0014], ["Ga", 0.497, 0.9978, 0.9987], ["Ga", 0.6633, 0.3348, 0.9976], ["Ga", 0.8304, 0.6643, 0.0014], ["Ga", 0.8325, 0.166, 0.0011], ["N", 0.1679, 0.6591, 0.0151], ["N", 0.3278, 0.9945, 0.0118], ["N", 0.1647, 0.1627, 0.0151], ["N", 0.3274, 0.4961, 0.0114], ["N", 0.494, 0.8288, 0.0125], ["N", 0.4987, 0.3334, 0.015], ["N", 0.6629, 0.666, 0.0145], ["N", 0.8335, 0.9976, 0.0138], ["N", 0.6625, 0.1655, 0.0131], ["N", 0.8316, 0.4978, 0.0135], ["N", 0.9971, 0.8286, 0.0157], ["N", 0.9961, 0.3276, 0.0156], ["Ga", 0.1676, 0.6652, 0.0572], ["Ga", 0.3327, 0.9992, 0.0565], ["Ga", 0.1664, 0.167, 0.0574], ["Ga", 0.3317, 0.4999, 0.0555], ["Ga", 0.4976, 0.8317, 0.0563], ["Ga", 0.5006, 0.334, 0.0574], ["Ga", 0.666, 0.6664, 0.0575], ["Ga", 0.8339, 0.0001, 0.0573], ["Ga", 0.666, 0.1672, 0.0565], ["Ga", 0.8331, 0.4992, 0.0568], ["Ga", 0.9997, 0.8328, 0.0579], ["Ga", 0.0001, 0.3327, 0.0576], ["N", 0.0, 0.5, 0.0714], ["N", 0.1667, 0.8333, 0.0714], ["N", 0.0, 0.0, 0.0714], ["N", 0.1667, 0.3333, 0.0714], ["N", 0.3333, 0.6667, 0.0714], ["N", 0.3333, 0.1667, 0.0714], ["N", 0.5, 0.5, 0.0714], ["N", 0.6667, 0.8333, 0.0714], ["N", 0.5, 0.0, 0.0714], ["N", 0.6667, 0.3333, 0.0714], ["N", 0.8333, 0.6667, 0.0714], ["N", 0.8333, 0.1667, 0.0714], ["Ga", 0.0, 0.5, 0.1145], ["Ga", 0.1667, 0.8333, 0.1145], ["Ga", 0.0, 0.0, 0.1145], ["Ga", 0.1667, 0.3333, 0.1145], ["Ga", 0.3333, 0.6667, 0.1145], ["Ga", 0.3333, 0.1667, 0.1145], ["Ga", 0.5, 0.5, 0.1145], ["Ga", 0.6667, 0.8333, 0.1145], ["Ga", 0.5, 0.0, 0.1145], ["Ga", 0.6667, 0.3333, 0.1145], ["Ga", 0.8333, 0.6667, 0.1145], ["Ga", 0.8333, 0.1667, 0.1145], ["N", 0.1667, 0.6667, 0.1287], ["N", 0.3333, 1.0, 0.1287], ["N", 0.1667, 0.1667, 0.1287], ["N", 0.3333, 0.5, 0.1287], ["N", 0.5, 0.8333, 0.1287], ["N", 0.5, 0.3333, 0.1287], ["N", 0.6667, 0.6667, 0.1287], ["N", 0.8333, 1.0, 0.1287], ["N", 0.6667, 0.1667, 0.1287], ["N", 0.8333, 0.5, 0.1287], ["N", 0.0, 0.8333, 0.1287], ["N", 1.0, 0.3333, 0.1287], ["Ga", 0.1667, 0.6667, 0.1718], ["Ga", 0.3333, 1.0, 0.1718], ["Ga", 0.1667, 0.1667, 0.1718], ["Ga", 0.3333, 0.5, 0.1718], ["Ga", 0.5, 0.8333, 0.1718], ["Ga", 0.5, 0.3333, 0.1718], ["Ga", 0.6667, 0.6667, 0.1718], ["Ga", 0.8333, 1.0, 0.1718], ["Ga", 0.6667, 0.1667, 0.1718], ["Ga", 0.8333, 0.5, 0.1718], ["Ga", 0.0, 0.8333, 0.1718], ["Ga", 1.0, 0.3333, 0.1718], ["N", 0.0, 0.5, 0.1859], ["N", 0.1667, 0.8333, 0.1859], ["N", 0.0, 0.0, 0.1859], ["N", 0.1667, 0.3333, 0.1859], ["N", 0.3333, 0.6667, 0.1859], ["N", 0.3333, 0.1667, 0.1859], ["N", 0.5, 0.5, 0.1859], ["N", 0.6667, 0.8333, 0.1859], ["N", 0.5, 0.0, 0.1859], ["N", 0.6667, 0.3333, 0.1859], ["N", 0.8333, 0.6667, 0.1859], ["N", 0.8333, 0.1667, 0.1859], ["Ga", 0.0, 0.5, 0.2291], ["Ga", 0.1667, 0.8333, 0.2291], ["Ga", 0.0, 0.0, 0.2291], ["Ga", 0.1667, 0.3333, 0.2291], ["Ga", 0.3333, 0.6667, 0.2291], ["Ga", 0.3333, 0.1667, 0.2291], ["Ga", 0.5, 0.5, 0.2291], ["Ga", 0.6667, 0.8333, 0.2291], ["Ga", 0.5, 0.0, 0.2291], ["Ga", 0.6667, 0.3333, 0.2291], ["Ga", 0.8333, 0.6667, 0.2291], ["Ga", 0.8333, 0.1667, 0.2291], ["N", 0.1667, 0.6667, 0.2432], ["N", 0.3333, 1.0, 0.2432], ["N", 0.1667, 0.1667, 0.2432], ["N", 0.3333, 0.5, 0.2432], ["N", 0.5, 0.8333, 0.2432], ["N", 0.5, 0.3333, 0.2432], ["N", 0.6667, 0.6667, 0.2432], ["N", 0.8333, 1.0, 0.2432], ["N", 0.6667, 0.1667, 0.2432], ["N", 0.8333, 0.5, 0.2432], ["N", 0.0, 0.8333, 0.2432], ["N", 1.0, 0.3333, 0.2432], ["H", 0.3333, 1.0, 0.2657], ["H", 0.1667, 0.1667, 0.2657], ["H", 0.3333, 0.5, 0.2657], ["H", 0.5, 0.8333, 0.2657], ["H", 0.6667, 0.6667, 0.2657], ["H", 0.6667, 0.1667, 0.2657], ["H", 0.8333, 0.5, 0.2657], ["H", 0.0, 0.8333, 0.2657], ["H", 1.0, 0.3333, 0.2657], ["O", 0.2906, 0.6646, 0.954], ["O", 0.0612, 0.1977, 0.8127], ["Al", 0.5468, 0.7766, 0.7823], ["O", 0.104, 0.2647, 0.9606], ["O", 0.8665, 0.1657, 0.8547], ["O", 0.8317, 0.3652, 0.7014], ["O", 0.0061, 0.8679, 0.7044], ["O", 0.6489, 0.2578, 0.7499], ["Al", 0.9992, 0.8025, 0.9465], ["O", 0.2461, 0.2708, 0.7076], ["O", 0.9987, 0.2886, 0.7034], ["Al", 0.8165, 0.7518, 0.8873], ["Be", 0.3331, 0.52, 0.7278], ["Al", 0.618, 0.9957, 0.6798], ["O", 0.7841, 0.6491, 0.8567], ["Al", 0.3475, 0.0309, 0.6734], ["Al", 0.0384, 0.7556, 0.6826], ["O", 0.6398, 0.7513, 0.7497], ["Al", 0.9822, 0.3083, 0.9427], ["O", 0.0964, 0.9538, 0.8613], ["O", 0.091, 0.3583, 0.9098], ["O", 0.4879, 0.0128, 0.6587], ["O", 0.5076, 0.5032, 0.8584], ["Al", 0.2119, 0.3021, 0.9029], ["O", 0.5052, 0.4258, 0.8088], ["O", 0.5051, 0.4539, 0.6595], ["Al", 0.7557, 0.0049, 0.8754], ["Al", 0.6794, 0.9249, 0.7328], ["Al", 0.2617, 0.9453, 0.7716], ["O", 0.8445, 0.2346, 0.783], ["Al", 0.5107, 0.1602, 0.8435], ["O", 0.2975, 0.7265, 0.8435], ["Al", 0.3415, 0.3185, 0.674], ["Al", 0.6461, 0.1255, 0.7768], ["O", 0.9465, 0.9856, 0.6577], ["O", 0.2403, 0.9125, 0.81], ["O", 0.7902, 0.602, 0.8065], ["Be", 0.1248, 0.6185, 0.9493], ["O", 0.5162, 0.9928, 0.9572], ["Al", 0.4719, 0.1656, 0.7407], ["Al", 0.9513, 0.447, 0.7902], ["O", 0.8452, 0.4042, 0.8231], ["O", 0.7133, 0.0855, 0.7125], ["O", 0.6346, 0.958, 0.7696], ["O", 0.3913, 0.8479, 0.9057], ["O", 0.5269, 0.5197, 0.9594], ["O", 0.6424, 0.8739, 0.6571], ["O", 0.916, 0.7752, 0.758], ["O", 0.8983, 0.5048, 0.7567], ["Al", 0.4034, 0.9928, 0.9268], ["O", 0.8622, 0.3424, 0.912], ["O", 0.1815, 0.7685, 0.7634], ["O", 0.0347, 0.9674, 0.9617], ["O", 0.6525, 0.6689, 0.9085], ["O", 0.2148, 0.365, 0.6604], ["O", 0.1016, 0.4305, 0.7806], ["O", 0.3529, 0.5967, 0.8894], ["Al", 0.7521, 0.6861, 0.7781], ["O", 0.9673, 0.5774, 0.8709], ["O", 0.2346, 0.9597, 0.9331], ["O", 0.6127, 0.1436, 0.8148], ["O", 0.9008, 0.6706, 0.6581], ["Al", 0.9913, 0.9457, 0.7397], ["Al", 0.4905, 0.3258, 0.9406], ["O", 0.2169, 0.2951, 0.8637], ["O", 0.3747, 0.6509, 0.6585], ["O", 0.6414, 0.3533, 0.9589], ["O", 0.4415, 0.0386, 0.7665], ["Al", 0.629, 0.6106, 0.7217], ["O", 0.3024, 0.4782, 0.8219], ["O", 0.3454, 0.4746, 0.7607], ["O", 0.6624, 0.2407, 0.8659], ["O", 0.124, 0.6266, 0.9126], ["Be", 0.8444, 0.2098, 0.7005], ["Al", 0.0155, 0.6837, 0.7485], ["Al", 0.4285, 0.8609, 0.8668], ["Be", 0.3023, 0.6898, 0.9175], ["O", 0.0864, 0.4355, 0.8564], ["O", 0.1953, 0.8683, 0.6618], ["Al", 0.6639, 0.6817, 0.9477], ["Be", 0.6367, 0.4514, 0.6736], ["O", 0.0376, 0.6401, 0.7103], ["Al", 0.3666, 0.3614, 0.8369], ["O", 0.3977, 0.2648, 0.7549], ["O", 0.3619, 0.6987, 0.7883], ["O", 0.336, 0.2086, 0.961], ["O", 0.0834, 0.7276, 0.9649], ["Al", 0.6426, 0.5836, 0.8296], ["O", 0.9574, 0.7598, 0.9089], ["O", 0.4053, 0.1062, 0.7068], ["O", 0.0172, 0.4661, 0.9616], ["O", 0.5353, 0.8474, 0.706], ["O", 0.1264, 0.1199, 0.909], ["O", 0.823, 0.7031, 0.9611], ["O", 0.6976, 0.0599, 0.9079], ["Al", 0.6757, 0.0021, 0.9449], ["O", 0.6407, 0.5318, 0.7562], ["O", 0.7, 0.7233, 0.6899], ["O", 0.3695, 0.1926, 0.8373], ["Al", 0.2681, 0.558, 0.8525], ["Al", 0.7542, 0.4152, 0.7317], ["O", 0.4608, 0.5653, 0.7082], ["Al", 0.0107, 0.2395, 0.7804], ["O", 0.5136, 0.1778, 0.9169], ["Al", 0.5293, 0.7174, 0.6823], ["O", 0.0795, 0.5138, 0.6611], ["O", 0.6759, 0.356, 0.6561], ["Al", 0.4824, 0.5458, 0.8938], ["O", 0.0544, 0.148, 0.7537], ["Al", 0.0153, 0.4577, 0.8907], ["Al", 0.7709, 0.2363, 0.8359], ["O", 0.6709, 0.4778, 0.7065], ["Al", 0.1853, 0.0835, 0.9417], ["O", 0.3975, 0.3792, 0.9126], ["Al", 0.2462, 0.0048, 0.8428], ["O", 0.8221, 0.1548, 0.9597], ["Be", 0.1455, 0.3272, 0.6972], ["O", 0.8657, 0.9333, 0.885], ["O", 0.0482, 0.6205, 0.8094], ["O", 0.5975, 0.8998, 0.8586], ["Al", 0.6866, 0.2237, 0.9043], ["O", 0.8503, 0.9541, 0.7218], ["Be", 0.2337, 0.528, 0.6704], ["Al", 0.0585, 0.2674, 0.8459], ["O", 0.211, 0.5046, 0.7064], ["Be", 0.7585, 0.3024, 0.6715], ["Be", 0.0302, 0.68, 0.896], ["Al", 0.8643, 0.8803, 0.6873], ["Al", 0.4734, 0.4285, 0.772], ["O", 0.1758, 0.0141, 0.7501], ["Be", 0.039, 0.0059, 0.8845], ["Al", 0.2242, 0.1935, 0.7428], ["O", 0.3928, 0.9976, 0.859], ["O", 0.6658, 0.8416, 0.9581], ["Be", 0.2726, 0.5166, 0.7884], ["O", 0.7801, 0.1784, 0.6613], ["Al", 0.2298, 0.7384, 0.8056], ["Al", 0.8993, 0.5833, 0.835], ["O", 0.64, 0.7156, 0.8045], ["O", 0.3269, 0.1671, 0.6565], ["Al", 0.0283, 0.472, 0.6998]]}, "definitions": "The barrier for holes is the channel's valence edge less the insulator's, and that for electrons is the insulator's conduction edge less the channel's. By our own rule, the glass's valence edge passes over one filled level for every 20 anions, which in oxides usually puts it 0.2 to 0.7 eV under the highest, and with nitrogen can put it further. Its conduction edge passes over up to as many empty levels that are spread over fewer than ten atoms.", "run_times": ["r²SCAN and HSE06 on the channel's crystal (4 atoms): 11 s on 16 vCPUs (Intel Xeon).", "melt, quench and vibrations of the glass with PET-MAD, 6 runs (132 atoms): 2,837 to 5,105 s each on 4 vCPUs (AMD EPYC).", "r²SCAN relaxation of the glass in the DFT code, 6 runs (132 atoms): 118 to 275 s each on 16 vCPUs (AMD EPYC).", "levels of the glass in the DFT code, once with HSE06 and twice with dielectric-dependent PBE0, 6 runs (132 atoms): 145 to 341 s each on 16 vCPUs (AMD EPYC, Intel Xeon).", "melt and quench of the insulator on the channel with PET-MAD, 10 runs (309 atoms): 724 to 2,104 s each on 16 vCPUs (AMD EPYC, Intel Xeon).", "r²SCAN relaxation of the stack in the DFT code, 10 runs (399 atoms): 314 to 657 s each on 16 vCPUs (AMD EPYC, Intel Xeon)."]}